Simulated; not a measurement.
{"film": "amorphous InGaZnO₄ of low density (5.24 g/cm³)", "defect": "one H in an oxygen vacancy", "series": "Single H atoms in oxygen vacancies in amorphous InGaZnO₄ of low density (5.24 g/cm³), from site to site", "method": "Plane-wave PAW DFT in our DFT code, at the one k-point (¼, ¼, ¼) and at the film's own fixed lattice. r²SCAN found the structures, with the middle of a smooth cutoff at 330 eV in the searches and then at 540 eV. HSE06, DD-PBE0 and HISS are single points at those structures, at 510 eV. DD-PBE0 has 1/ε∞ = 0.307 of exact exchange, by the film's calculated ε∞, and HISS is a double range-separated hybrid. An even number of electrons was relaxed without spin, and then tested for a lower magnetic state in r²SCAN, but in the hybrids only at saddles with a narrow gap. \"HSE06, relaxed\" is no single point, but has each structure converged again in HSE06. At each charge DFT relaxed starting structures about the site, and for a full shell that stayed there a learned potential proposed more. The lowest form at the site was taken, which needn't be the lowest in the cell. Where hops were searched, it then settled, step by step, into any lower minimum that it reaches with its electrons kept, either over less than 0.2 eV or, if that minimum is no hop away, by a way no higher than its lowest hop. Values are for the settled form unless they say otherwise. Only forms with the H on metal were searched, and a hydroxyl beside trapped electrons may lie lower. Further electrons count as the defect's if a metal within 4.2 Å of the H has a good share of them, so their trap may be a new bond beside it. Some starts at −1 moved metals or an O by 1 to 3 Å to make room for one, and how fast such a form arises is unknown. The learned potential followed up only the first round of those starts, and only where that gave a new or lower form. A formation energy has the Fermi level at the conduction edge, counts O from ½O₂ and H from ½H₂ at rest, and has Kumagai and Oba's correction for a charge's images. A level (q/q′) is the Fermi level at which those charges tie. Levels are counted from the same method's conduction edge in the perfect cell, with its atoms at rest, so a negative one is in the gap and a positive one in the band. That edge is at Γ, from a 2×2×2 mesh. Electrons that spread over more than a quarter of the atoms are the band's, and give no value. Atoms' shares and charges, lengths and harmonic wavenumbers are r²SCAN's. A free energy adds the ideal gas and three modes for each atom that comes or goes, and no other change in the film's vibrations or edges. To see whether the glass itself had relaxed, each full shell's form was undone, with any missing O put back in the best of up to 25 holes. A form one hop away wasn't, and may include such a gain. It's the end of one of the lowest few hops, and others may end lower. In, Ga and Zn count as bonded to O within 2.65, 2.35 and 2.5 Å, and to H within 2.45, 2.2 and 2.25. A bond to O is broken or made if it passes that by 0.15 Å on both sides. Coordinates are in Å from the O, the vacant site, the H or the middle of two H.", "film's_making": "The film is modelled by 8 cubic, periodic and stoichiometric cells of 168 atoms, with no surface and no hydrogen of their own. A learned potential cooled each from a melt, at 10 K/ps from 1,900 to 700 K, in a swollen box that it then released, which left it less dense, with wider voids. r²SCAN relaxed the cells to zero pressure, though a cube keeps a shear stress of about 1 GPa, and aged them: it put a vacancy (neutral, and +2) or a proton at each O, or a hydride beside each metal atom, relaxed, undid that and relaxed again, and kept any form that was over 0.04 eV lower with no O–O or metal–metal bond. A wider search can still find lower ones. A sputtered or ALD film isn't made so, and its structure may differ.", "known_errors": "At 34 sites r²SCAN's search was repeated with twice the effort and another seed. Of their 60 forms, 49 kept their energy within 0.05 eV. Seven came out lower, by up to 0.4 eV (about 30% of r²SCAN's gap), and four higher, by up to 0.75. Forms in five compositions were relaxed again in cells eight times as large, in r²SCAN at the lower cutoff and with no new search. Some bare vacancies then gave their electrons to the band, and fell by 0.4 to 1.5 eV (30% of r²SCAN's gap or more), so the small cell can hold forms that a film wouldn't. They were all three neutral ones whose filled level lay within 0.3 eV of the conduction edge, three of 13 from there to 0.7, and seven of nine at +1 within 0.6, but none of 13 deeper forms. With electrons kept at the defect, 39 levels moved by 0.05 eV (root mean square; 4% of that gap), and 81 formation energies by 0.06, but 20 others, in which more than five atoms move over 0.5 Å, by 0.18 (15%). At the same structures, 16 r²SCAN levels differed in VASP by 0.04 eV, and 40 formation energies by 0.07 (root mean squares; 3 and 5% of the gap). From each method's conduction edge, 29 levels lay on average 0.57 eV higher in r²SCAN than in the RPA with G₀W₀'s edge, and 0.40 higher in HSE06 (19 and 14% of G₀W₀'s gap). DD-PBE0's and HISS's differed from the RPA's by 2 and 5% of it (root mean squares), though their gaps are 17% wider. Those tests were made before starts that rearrange the film were added at −1. With about twice the starts, that form's energy then stayed within 0.05 eV at 11 of 16 sites, fell at two, by up to 0.7 eV (about half of r²SCAN's gap), and rose at three, by up to 0.5. In cells eight times as large, 20 forms with two electrons trapped beside one H were relaxed again too. Five of the nine whose filled level lay over r²SCAN's conduction edge or within 0.3 eV of it gave them to the band, but none of 11 deeper ones. With their electrons kept, their levels moved by 0.05 eV (root mean square; 3% of r²SCAN's gap). ", "lab_check": "We found no measured thermodynamic level or formation energy of this defect in an amorphous film, so those and their trends with composition are unchecked. In crystalline ZnO, r²SCAN makes H on an O site a shallow donor, as is observed. Five of hydrogen's harmonic wavenumbers in crystalline ZnO and In₂O₃ were 5.3% from measured ones in r²SCAN (root mean square, with the stretches' anharmonicity taken out), which just misses our bar of 5%. This defect's two were 8% low and 5% high. HSE06's gap of amorphous InGaZnO₄ is 21% under measured ones, and DD-PBE0's and HISS's are 8 to 9% over.", "cell": {"atoms": "In24 Ga24 Zn24 O96", "side_Å": 13.19, "film's_density_g/cm³": 5.24}, "site": "cell 5, site 98 (InGaZn), an O that was chosen at random, apart from its cell's others", "that_O_in_the_perfect_film": {"its_metals_(and_how_many_O_each_has)": "Ga at 1.85 Å (4 O), Zn at 1.95 Å (4 O), In at 2.12 Å (5 O)", "Bader_charge_e": -1.3, "electron's_potential_energy_over_the_mean_at_O_eV": 0.5, "atoms_within_3.5_Å_xyz": "O 0.00 0.00 0.00; Ga -1.58 -0.21 -0.94; Zn -0.21 0.33 1.91; In 1.12 0.68 -1.67; O -0.78 -0.28 -2.61; O 0.49 2.59 -0.91; O -1.84 -2.01 -0.65; Zn -1.72 -2.01 1.32; O -2.57 1.31 -0.80; O -0.34 -1.56 2.59; O 1.07 -2.88 0.50; O 1.07 1.65 2.51; O -1.86 1.31 2.28; Zn 1.07 2.90 1.03; O 1.61 -1.91 -2.17; In -0.38 -2.56 -2.14"}, "cell's_gap_eV": {"r²SCAN": 1.35, "HSE06": 2.49, "DD-PBE0": 3.74, "HISS": 3.38, "HSE06, relaxed": 2.54}, "calculated_static_permittivity_in_the_correction": 10.0, "charges": [{"charge": "+1", "starting_structures": "28", "hydrogen_is": "H on metal", "hydrogen": [{"nearest_O_Å": 2.729, "its_metals": "Zn at 1.79 Å (3 O), In at 1.94 Å (5 O)", "Bader_charge_e": -0.43}], "from_the_chosen_site_Å": 0.27, "film's_change": {"furthest_move": "Ga by 0.98 Å", "move_over_0.5_Å": "1 Ga", "bonds_made": "1 Ga–O"}, "H's_wavenumbers_cm⁻¹": [1248, 802, 602], "formation_energy_eV": {"r²SCAN": 2.72, "HSE06": 2.77, "DD-PBE0": 3.33, "HISS": 3.36}, "of_which_the_images'_correction_in_r²SCAN_eV": 0.13, "to_add_for_a_free_energy_eV": {"for its H, against 0.05 bar of H₂": {"100 °C": 0.28, "250 °C": 0.4}, "note": "Those two gases can't be in equilibrium together. In H₂, water sets a far lower potential for O, which wasn't calculated."}}, {"charge": "0", "starting_structures": "6, of which 5 gave electrons to the conduction band", "hydrogen_is": "H on metal", "hydrogen": [{"nearest_O_Å": 2.33, "its_metals": "Zn at 1.68 Å (3 O), Ga at 1.69 Å (4 O)", "Bader_charge_e": -0.44}], "trapped_electrons": {"of_the_highest_filled_level": "In with 3 O has 34% (and gains 0.60 e), Zn with 4 O has 11% (and gains 0.09 e)", "closest_of_those_metals": "In–Zn at 3.10 Å, against 3.30 in the perfect film"}, "from_the_chosen_site_Å": 1.09, "film's_change": {"furthest_move": "O by 3.17 Å", "move_over_0.5_Å": "6 O, 1 Zn, 2 In and 3 Ga", "bonds_broken": "3 In–O and 2 Zn–O", "bonds_made": "2 In–O, 3 Ga–O and 1 Zn–O"}, "trapped_electrons'_Kohn–Sham_level_eV": {"r²SCAN": -0.66, "HSE06": -1.27, "DD-PBE0": -2.39, "HISS": -1.87, "HSE06, relaxed": -1.27}, "formation_energy_eV": {"r²SCAN": 5.67, "HSE06": 5.58, "DD-PBE0": 5.69, "HISS": 6.09, "HSE06, relaxed": 5.56}}, {"charge": "−1", "starting_structures": "64, of which 39 gave electrons to the conduction band, 3 trapped their charge elsewhere in the film and 17 were passed over, as undoing such a form left the glass itself lower", "hydrogen_is": "H on metal", "hydrogen": [{"nearest_O_Å": 2.509, "its_metals": "In at 1.75 Å (4 O)", "Bader_charge_e": -0.43}], "trapped_electrons": {"of_the_highest_filled_level": "Ga with 3 O has 21% (and gains 0.75 e), Zn with 3 O has 17% (and gains 0.37 e)", "closest_of_those_metals": "Ga–Zn at 2.47 Å, against 3.20 in the perfect film"}, "from_the_chosen_site_Å": 1.71, "film's_change": {"furthest_move": "O by 0.47 Å", "bonds_made": "1 In–O"}, "atoms_within_3.5_Å_xyz": "H 0.00 0.00 0.00; In -0.29 1.15 -1.29; Ga 0.81 -2.07 -0.26; O 2.25 -1.05 0.34; O -0.53 -2.40 0.87; O 0.06 -1.84 -1.91; O 1.77 1.78 -1.24; Ga 2.71 0.29 -0.81; Ga -2.94 0.29 -0.17; Zn -2.02 0.75 2.07; O -2.27 0.14 -1.96; O -1.10 2.94 -0.45; Ga -0.32 -1.97 2.61; In -1.97 -2.10 -1.66; O -0.64 1.91 2.81; O 0.27 0.84 -3.35; O 1.15 -0.93 3.15", "H's_wavenumbers_cm⁻¹": [1700, 657, 621], "trapped_electrons'_Kohn–Sham_level_eV": {"r²SCAN": -0.04, "DD-PBE0": -1.7, "HISS": -1.14, "HSE06, relaxed": -0.66}, "formation_energy_eV": {"r²SCAN": 4.87, "HSE06": 4.52, "DD-PBE0": 4.11, "HISS": 4.61, "HSE06, relaxed": 4.49}, "of_which_the_images'_correction_in_r²SCAN_eV": 0.13, "to_add_for_a_free_energy_eV": {"for its H, against 0.05 bar of H₂": {"100 °C": 0.3}, "note": "Those two gases can't be in equilibrium together. In H₂, water sets a far lower potential for O, which wasn't calculated."}}], "stable_charge_at_the_conduction_edge,_before_any_hop": {"r²SCAN": "+1", "HSE06": "+1", "DD-PBE0": "+1", "HISS": "+1"}, "those_methods_agree_on_it": true, "formation_energy_of_this_site's_vacancy_with_no_H,_before_any_settling_elsewhere,_by_charge_eV": {"+2": {"r²SCAN": 2.79, "HSE06": 3.03, "DD-PBE0": 4.12, "HISS": 4.01, "HSE06, relaxed": 3.09}, "0": {"r²SCAN": 3.55, "HSE06": 3.39, "DD-PBE0": 3.51, "HISS": 3.83}}, "energy_of_filling_it_from_H₂,_for_each_H,_with_electrons_at_the_conduction_edge_eV": {"from charge 0 to +1": {"r²SCAN": -0.83, "HSE06": -0.62, "DD-PBE0": -0.18, "HISS": -0.47}, "from charge +2 to +1": {"r²SCAN": -0.07, "HSE06": -0.25, "DD-PBE0": -0.79, "HISS": -0.65}}, "notes": ["At charge +1, relaxing in HSE06 led to another structure, with a move of 0.7 Å, so that has no value.", "At charge 0, the form given is a separate and much higher structure, and not the lowest charge's form with one electron fewer, so no level is taken from it.", "At charge −1, in r²SCAN, the highest filled level lies over the conduction edge or within 0.3 eV of it, so in a larger cell the band may take its electrons."], "note_on_the_runs": "A run of rough relaxations has up to four, with the time of all and the steps of the longest.", "run_times": ["rough r²SCAN relaxations of a search, in our DFT code, 14 runs (168 atoms): 62 to 361 s each on 8 vCPUs (AMD EPYC).", "relaxations with a learned potential, and not DFT, 2 runs (168 atoms): 7 to 8 s each on one shared H100.", "rough r²SCAN relaxations of a search, in our DFT code, 36 runs (168 atoms): 66 to 2,462 s each on 4 vCPUs (AMD EPYC, Intel Xeon).", "r²SCAN relaxation and single point, in our DFT code, 4 runs (168 atoms): 262 to 541 s each on 8 vCPUs (AMD EPYC, Intel Xeon).", "single points in HSE06, DD-PBE0, HISS, with the search for lower states, in our DFT code, 2 runs (168 atoms): 41 to 46 s each on one H200.", "HSE06 relaxation and single point, in our DFT code, 2 runs (168 atoms): 25 to 27 s each on one H200.", "r²SCAN force constants by finite differences, in our DFT code, 3 runs (168 atoms): 260 to 311 s each on 8 vCPUs (AMD EPYC).", "single points in HSE06, DD-PBE0, HISS, with the search for lower states, in our DFT code, 2 runs (168 atoms): 43 to 102 s each on one H100.", "HSE06 relaxation and single point, in our DFT code, 2 runs (168 atoms): 23 to 56 s each on one H100.", "the molecule O₂ in each method, in our DFT code (2 atoms): 46 s on one H200.", "the molecule H₂ in each method, in our DFT code (2 atoms): 47 s on one H200.", "single points in r²SCAN, HSE06, DD-PBE0, HISS, with the search for lower states, in our DFT code (168 atoms): 127 s on one H200.", "single points in HSE06, with the search for lower states, in our DFT code (168 atoms): 38 s on one H200."]}